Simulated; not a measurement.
{"formula": "ZrV4Ru5", "space_group": "P4/mmm", "property": "magnetocrystalline anisotropy and orbital moments", "method": {"name": "r²SCAN with spin–orbit coupling, in the projected form, by second variation, summed by tetrahedra", "program": "dft", "known_error": "On 20 ferromagnetic metals in our tests, given their measured structures and orders, it had the measured easy direction for 16 and the anisotropy constant within a factor of two for 10, but another order can reverse its sign. r²SCAN has no unique form for spins that can tilt. On 60 random magnets with small cells, in the DFT code but with smearing, older PAW data and coarser k-meshes, the spin–orbit part in its multicollinear form, which we trust less, differed from the projected form's by a median of 21%, and had the other sign for 6. In the projected form, second variation came within 10% of self-consistent runs for 56 of the 58 of those that had both."}, "notes": ["The anisotropy is for 0 K, and includes the dipolar energy. We haven't tested the orbital moments against measurements.", "The remaining notes are on the crystal's structure and ground state.", "r²SCAN can give a metal moments that are too large, or that the real one lacks, and can choose the wrong order."], "caution": "The crystal's structure or ground state is in some doubt; see the notes after the results.", "structure": {"cell": {"a": 2.978, "c": 16.047}, "sites": [["Zr", "1a", 0, 0, 0], ["V", "2g", 0, 0, 0.2131], ["V", "2g", 0, 0, 0.405], ["Ru", "1d", 0.5, 0.5, 0.5], ["Ru", "2h", 0.5, 0.5, 0.1311], ["Ru", "2h", 0.5, 0.5, 0.3139]], "relaxed_in": "r²SCAN", "starting_structure": "a calculated one from the Alexandria database"}, "values": {"anisotropy_constant_MJ_per_m3": 0.044, "anisotropy_energy_meV_per_magnetic_atom": 0.019, "easy_axis": "c", "direction_is_clear_of_the_k_point_error": true, "orbital_moments_μB": {"spins along c": {"V1": -0.004, "Ru1": 0.007, "Ru2": 0.004, "Ru3": 0.008}, "spins along a": {"V1": -0.002, "Ru1": 0.007, "Ru2": 0.006, "Ru3": 0.008}}}, "ground_state": {"method": "r²SCAN", "program": "dft", "energy_above_hull_meV_per_atom": 45, "magnetic_order": "antiferromagnetic", "kind_of_order_is_decided_in_this_method": false}, "notes_on_the_results": {"notes": ["In the calculated order, spins are parallel out to 12.65 Å, and opposed in 1/5 of the V2–V2 pairs at 13.00 Å and in none at 13.32 Å. That leaves out the V atoms with smaller moments. An element's sites are numbered as they come in the structure. The real crystal's pattern can be another.", "Spin–orbit coupling is added to the collinear state by second variation. In r²SCAN the spin moments within atomic spheres are V1 ±0.21, V2 ±0.56, Ru1 ±0.07, Ru2 ±0.08, Ru3 ±0.12 μB.", "The easy axis is c. Spins at right angles to it, along a, cost 0.0194 meV per magnetic atom more, so K = 0.044 MJ/m³, to within about 0.010 from the k-points and how they are summed.", "In meV per magnetic atom, the energy along a less that along c is made of +0.0205 from spin–orbit coupling in second variation with smearing, +0.0026 from removing the smearing and −0.0038 from the dipolar fields between the atoms (without a sample's shape). Half the change in each element's spin–orbit energy is Zr −0.0007, V −0.0162, Ru +0.0368. That splits what two elements cause together equally between them, and would add up to the first part if second order were exact.", "Orbital moments are means over a site's atoms, projected on orthogonalised (Löwdin) atomic orbitals, in second variation, and positive where parallel to the atom's spin.", "The dipolar part is summed over the spin density of the run without spin–orbit coupling. It leaves out each atom's field on itself, taking an atom to be all the points that lie nearest to it.", "In its projected form, r²SCAN sees the spin density only along the direction that is being tested, so a tilt of the spins away from that direction has no exchange field.", "The finest k-mesh has 1,296 points. The directions' energies are summed on it by tetrahedra, which have no smearing but converge more slowly with the k-mesh. The density, the spin and orbital moments and the elements' shares have a Gaussian smearing of 0.1 eV. The PAW data and the cutoff, of 495 eV, are the defaults of the DFT code.", "The remaining notes are on the crystal's structure and ground state.", "The magnetic order is undecided, since the lowest states are too close to rank with confidence."]}, "run_times": {"this_property": ["r²SCAN single point (20 atoms, 162 k-points, spin-polarised): 51 s on 8 vCPUs (Intel Xeon).", "NumPy and SciPy, dipolar sum over the spin density: 10 s on 8 vCPUs (Intel Xeon).", "r²SCAN single point with force-theorem magnetic anisotropy, continued from the converged state, 2 runs (20 atoms, 162 k-points, spin-polarised): 2.4 min and 6.9 min (1,296-point k-mesh for the non-self-consistent bands) on 8 vCPUs (Intel Xeon).", "Together these used 83 vCPU-minutes."]}}